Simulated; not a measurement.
{"formula": "MgGa2S4", "space_group": "C2/c", "property": "the electronic and static permittivities, Born charges and optical vibrations at Γ", "method": {"name": "the dielectric response, starting from the crystal as relaxed in HSEsol", "program": "our DFT code", "run_in": "HSEsol", "by_quantity": ["birefringence: HSEsol, of the electrons alone, at long wavelengths; in size", "refractive index: HSEsol, of the electrons alone, at long wavelengths"], "in_general": "Perturbation theory gives the electronic permittivity and, except in most magnets, the Born charges. Where it can't take the ground state's functional, another stands in. Harmonic vibrations give the ions' part. Against measurements, r²SCAN's electronic permittivity was typically 5% off (HSE06's 2%), at worst 31% high or 66% low, and the top frequency 3%. Across 120 crystals, r²SCAN's static permittivity was typically 4% off below 20, and 21% above. Our DFT code gives the electrons' response and force constants. A repeat uses VASP. Our own scripts take slopes where runs give only forces or Berry phases, impose symmetry and sum rules, find the modes, and apply Gonze and Lee's formulas.", "caveats": ["Our DFT code calculated the response to a field and the vibrations at Γ by perturbation theory in HSEsol, for the relaxed crystal. The force constants come from a coarser k-mesh than usual, and are corrected by the change that r²SCAN shows between the two. The field's k-mesh was a little too coarse. So the response is corrected by two thirds of the change that r²SCAN shows from that mesh to a converged one, since HSE06's electronic permittivity changed by about that share in our tests.", "Those differ slightly, which adds to the error of any difference between the runs, and can by itself fail a check."]}, "values": {"electronic_permittivity": 5.11, "static_permittivity": 9.1, "refractive_index": 2.26, "birefringence": 0.07, "lowest_optical_vibration_at_Γ_in_cm⁻¹": 57, "highest_vibration_at_Γ_without_the_longitudinal_shift_in_cm⁻¹": 460, "highest_vibration_at_Γ_with_the_longitudinal_shift_in_cm⁻¹": 460}, "structure": {"cell": {"a": 12.741, "b": 22.48, "c": 6.36, "beta": 108.55}, "sites": [["Mg", "4e", 0, 0.044, 0.25], ["Mg", "4e", 0, 0.2187, 0.25], ["Mg", "4e", 0, 0.8696, 0.25], ["Ga", "8f", 0.1855, 0.2997, 0.8544], ["Ga", "8f", 0.21, 0.375, 0.3827], ["Ga", "8f", 0.2143, 0.4597, 0.884], ["S", "8f", 0.1059, 0.0442, 0.9791], ["S", "8f", 0.1079, 0.1324, 0.4796], ["S", "8f", 0.1153, 0.3028, 0.4882], ["S", "8f", 0.1281, 0.2169, 0.996], ["S", "8f", 0.1287, 0.3822, 0.0017], ["S", "8f", 0.1374, 0.4593, 0.5011]], "relaxed_in": "HSEsol", "starting_structure": "a calculated one from the Materials Project"}, "notes_on_the_results": {"notes": ["Our DFT code calculated the response to a field and the vibrations at Γ by perturbation theory in HSEsol, for the relaxed crystal. The force constants come from a coarser k-mesh than usual, and are corrected by the change that r²SCAN shows between the two. The field's k-mesh was a little too coarse. So the response is corrected by two thirds of the change that r²SCAN shows from that mesh to a converged one, since HSE06's electronic permittivity changed by about that share in our tests. Uncorrected, its mean is 5.06.", "Electronic permittivity ε∞, with the ions held: 5.13 along b, and from 4.94 to 5.26 in the plane of a and c, with a mean of 5.11. Well below the gap and above the vibrations, the mean gives a refractive index of 2.260, and the birefringence is 0.070.", "Born charges in e, as means over directions, with their range over an element's sites: Mg +2.20 to +2.56, Ga +2.49 to +2.59, S −1.92 to −1.80.", "Static permittivity, with the ions free and the cell held: 9.28 along b, and from 8.68 to 9.32 in the plane of a and c, with a mean of 9.09. Of the 3.98 that the ions add to the mean, 0.26 comes from the vibration at 238 cm⁻¹ (kinetic energy 50% Mg and 47% S). The lowest vibration that adds 0.1 or more is at 81 cm⁻¹ (74% S, 14% Ga and 12% Mg), and adds 0.21. The polar vibrations' mean frequency, weighted by what each adds and taken over inverse squares, is 171 cm⁻¹.", "Optical vibrations at Γ, without the longitudinal shift, run from 57 to 460 cm⁻¹, and number 123. The lowest one's kinetic energy is 70% Ga and 30% S, and the highest one's 76% S and 24% Ga. With the field that a long polar wave brings, the polar vibrations reach 455 cm⁻¹ at most, so the highest frequency is still the 460 of one that isn't polar."]}, "run_times": {"this_calculation": ["Our DFT code, HSEsol DFPT Γ-point phonons with their ground state (42 atoms, 6 k-points): 3.4 h on 32 vCPUs (AMD EPYC).", "Our DFT code, r²SCAN DFPT Γ-point phonons with their ground state, 2 runs (42 atoms): 2.2 min (6 k-points) and 3.5 min (20 k-points) on 16 vCPUs (AMD EPYC).", "Our DFT code, HSEsol single point (42 atoms, 9 k-points): 11 min on 16 vCPUs (Intel Xeon).", "Our DFT code, HSEsol DFPT permittivity and Born charges with their ground state (42 atoms, 9 k-points): 92 min on 32 vCPUs (Intel Xeon).", "Our DFT code, r²SCAN DFPT permittivity and Born charges with their ground state (42 atoms, 9 k-points): 6.3 min on 16 vCPUs (Intel Xeon).", "Our DFT code, r²SCAN DFPT permittivity and Born charges with their ground state (42 atoms, 20 k-points, further k-points of its own for the field's response): 2.5 min on 16 vCPUs (AMD EPYC).", "Together these used 165 vCPU-hours."]}}